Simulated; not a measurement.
{"formula": "BiCu6S6", "space_group": "Cm", "property": "electric field gradients and quadrupole couplings", "method": {"name": "r²SCAN", "program": "dft", "known_error": "In our tests on 74 crystals, 83 quadrupole couplings of various elements lay typically 10% from the measured ones, and within 25% four times in five, though small ones can be far off."}, "notes": ["The gradients are for atoms at rest. Vzz is the tensor's principal value of largest size. A coupling is the size of eQVzz/h, for the isotope's tabulated quadrupole moment Q (Stone, IAEA, INDC(NDS)-0833, 2021, and for Bi arXiv:2503.19488). A site's number counts its element's sites in the structure's order. The gradients are calculated with harder PAW data than usual, which can change the gradients at elements other than Bi by about a tenth.", "Spin–orbit coupling is left out, which can move the gradients at and beside Bi. In our tests it moved some heavy elements' by next to nothing, and Bi's in Bi₂Se₃ by over half."], "caution": "Some of these results are doubtful; see the notes after them.", "values": {"sites": {"Bi": {"Vzz_1e21_V_per_m2": 8.18, "asymmetry": 0.61, "Vzz_axis": "at 60° to its shortest bond (to S)", "isotope": "209Bi", "quadrupole_coupling_size_MHz": 83.4, "highest_NQR_line_MHz": 13.5}, "Cu1": {"Vzz_1e21_V_per_m2": -3.81, "asymmetry": 0.75, "isotope": "63Cu", "quadrupole_coupling_size_MHz": 20.2, "highest_NQR_line_MHz": 11.0}, "Cu2": {"Vzz_1e21_V_per_m2": -3.49, "asymmetry": 0.15, "isotope": "63Cu", "quadrupole_coupling_size_MHz": 18.6, "highest_NQR_line_MHz": 9.33}, "Cu3": {"Vzz_1e21_V_per_m2": 0.56, "asymmetry": 0.03, "isotope": "63Cu", "quadrupole_coupling_size_MHz": 2.95, "highest_NQR_line_MHz": 1.48}, "Cu4": {"Vzz_1e21_V_per_m2": 2.79, "asymmetry": 0.36, "isotope": "63Cu", "quadrupole_coupling_size_MHz": 14.8, "highest_NQR_line_MHz": 7.57}, "Cu5": {"Vzz_1e21_V_per_m2": 3.35, "asymmetry": 0.18, "isotope": "63Cu", "quadrupole_coupling_size_MHz": 17.8, "highest_NQR_line_MHz": 8.95}, "Cu6": {"Vzz_1e21_V_per_m2": -3.33, "asymmetry": 0.39, "isotope": "63Cu", "quadrupole_coupling_size_MHz": 17.7, "highest_NQR_line_MHz": 9.06}, "S1": {"Vzz_1e21_V_per_m2": -3.21, "asymmetry": 0.02, "isotope": "33S", "quadrupole_coupling_size_MHz": 5.38, "highest_NQR_line_MHz": 2.69}, "S2": {"Vzz_1e21_V_per_m2": 2.01, "asymmetry": 0.89, "isotope": "33S", "quadrupole_coupling_size_MHz": 3.38, "highest_NQR_line_MHz": 1.9}, "S3": {"Vzz_1e21_V_per_m2": 5.92, "asymmetry": 0.16, "isotope": "33S", "quadrupole_coupling_size_MHz": 9.94, "highest_NQR_line_MHz": 4.99}, "S4": {"Vzz_1e21_V_per_m2": -4.02, "asymmetry": 0.49, "isotope": "33S", "quadrupole_coupling_size_MHz": 6.75, "highest_NQR_line_MHz": 3.51}, "S5": {"Vzz_1e21_V_per_m2": 5.69, "asymmetry": 0.32, "isotope": "33S", "quadrupole_coupling_size_MHz": 9.55, "highest_NQR_line_MHz": 4.85}, "S6": {"Vzz_1e21_V_per_m2": 5.72, "asymmetry": 0.55, "isotope": "33S", "quadrupole_coupling_size_MHz": 9.59, "highest_NQR_line_MHz": 5.03}}}, "structure": {"cell": {"a": 6.838, "b": 3.74, "c": 18.777, "beta": 91.15}, "sites": [["Bi", "2a", 0, 0, 0], ["Cu", "2a", 0.1247, 0, 0.3501], ["Cu", "2a", 0.3436, 0, 0.4585], ["Cu", "2a", 0.3501, 0, 0.2112], ["Cu", "2a", 0.4597, 0, 0.6844], ["Cu", "2a", 0.6359, 0, 0.5518], ["Cu", "2a", 0.6745, 0, 0.7921], ["S", "2a", 0.0259, 0, 0.2407], ["S", "2a", 0.307, 0, 0.5802], ["S", "2a", 0.3319, 0, 0.0885], ["S", "2a", 0.6539, 0, 0.4176], ["S", "2a", 0.6682, 0, 0.9108], ["S", "2a", 0.9859, 0, 0.7511]], "relaxed_in": "r²SCAN", "starting_structure": "a calculated one from the Materials Project"}, "ground_state": {"method": "r²SCAN", "program": "dft", "energy_above_hull_meV_per_atom": 56, "magnetic_order": "none"}, "notes_on_the_results": {"notes": ["By Löwdin's projections, Bi's p orbital along the axis of Vzz holds 0.72 electrons, and the two across it 0.75 each on average. These counts move charge from anions to cations, so they compare only between sites with like neighbours, and to about 0.03 electron. In our tests an imbalance of under 0.2 electron followed the gradient poorly.", "At Cu1, Cu2, Cu3, Cu4, Cu5, Cu6, S1, S2, S3, S4, S5 and S6, a coarser mesh of k-points may change the gradient by up to a quarter, or by 0.04 × 10²¹ V/m² where it is small.", "Where the asymmetry is near 1, Vzz's sign and axis say little.", "The remaining notes are on the crystal's structure and ground state.", "The crystal's relaxation began in space group P1 with 13 atoms in the primitive cell, and ended within 0.03 Å of the higher symmetry of space group Cm."]}, "run_times": {"this_property": ["r²SCAN single point with electric field gradients, 2 runs (13 atoms, 800 eV cutoff): 2.0 min (416 k-points) and 3.3 min (816 k-points) on 16 vCPUs (Intel Xeon).", "r²SCAN single point (13 atoms, 416 k-points): 1.8 min on 16 vCPUs (Intel Xeon).", "Together these used 1.9 vCPU-hours."]}}